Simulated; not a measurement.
{"material": "amorphous Si₄₄Ge₁₉Te₃₇", "family": "selector and phase-change alloys", "design": {"base": "Si", "second": "Te", "second_percent": 37, "third": "Ge", "third_percent": 19, "fourth": null, "fourth_percent": 0}, "nominal_atomic_percent": {"Ge": 19.0, "Si": 44.0, "Te": 37.0}, "method": "One cell of this glass, which learned potentials quenched from the melt and DFT then relaxed. One cell's values scatter about the glass's. The melts were cooled under a load, which was chosen to bring six trial glasses near their measured densities. So fast a quench leaves more disorder than a real glass has, and the composition may really crystallise or unmix. VASP then calculated the cells in r²SCAN+rVV10 at one k-point, without spin. A learned potential proposes how the ions follow a strain or a field, and directions in which it slides are pinned. That can leave one cell's modulus a fifth too high. The moduli are Voigt's averages, an upper bound. Neighbours are counted within 0.4 Å of the sum of their covalent radii but not across four-membered rings, and their means are over the atoms. The mean bond length averages each kind of bond's median. The formation energy is from the elements' crystals and molecules, with no correction. The electrons' responses are plain r²SCAN's. The spectrum is of independent electrons on a finer mesh, with the empty bands raised by HSE06's shift. Tauc's line is fitted where α is 100,000 to 400,000 per cm. The index is at 1550 nm, from that spectrum alone. The index leaves out the defects' absorption, below the Tauc gap or under 0.25 eV in r²SCAN. A nearly gapless cell's index can be a fifth from the others'.", "check_against_measurements": {"summary": "Against measurements on chalcogenide films and glasses, this method's mean error, and its root-mean-square error in a change, were: density 3% low and 4% (32 cases, and 1 with no value); Young's modulus 14% low and 20% (32 cases); index 7% high and 11% (18 cases); dielectric constant κ 4% high and 24% (8 cases, and 2 with no value); Tauc gap 22% low and 29% (27 cases). Over amorphous materials of all sorts, they were 1% high and 2% for 50 bond lengths, and 1% high and 13% for 53 coordination numbers. Between like materials the Tauc gap did no better than predicting no change. There were too few cases to judge dielectric constant κ. No formation energy or thermal conductivity was compared.", "properties": {"density": {"bar": "met", "least_change_taken_as_resolved": "10%"}, "Young's modulus": {"bar": "missed, with an error in a change of 20%, against a bar of 13% and 44% for predicting no change", "least_change_taken_as_resolved": "22%"}, "refractive index": {"bar": "missed, with an error in a change of 11%, against a bar of 3.5% and 22% for predicting no change", "least_change_taken_as_resolved": "13%"}, "mean bond length": {"bar": "missed, with an error in a change of 2.7% among films, against a bar of 2% and 22% for predicting no change", "least_change_taken_as_resolved": "4%"}, "mean coordination number": {"bar": "missed, with an error in a change of 13% (15% among films), against a bar of 10% and 69% for predicting no change", "least_change_taken_as_resolved": "17%"}}, "failed": {"Tauc gap, between like materials": "an error in a change of 29%, against a bar of 9% and 24% for predicting no change"}}, "atoms_in_the_cell": {"Ge": 19, "Si": 44, "Te": 37}, "density_g_per_cm3": 4.229, "youngs_modulus_gpa": 38.133, "mean_coordination": 3.28, "mean_bond_length_angstrom": 2.491, "formation_energy_ev_per_atom": 0.105, "static_dielectric_constant": 15.095, "refractive_index": 3.704, "tauc_gap_ev": 0.842, "bulk_modulus_gpa": 28.049, "shear_modulus_gpa": 14.973, "electronic_dielectric_constant": 11.605, "hse06_gap_between_levels_at_gamma_ev": 0.875, "failures": [], "structure_from_the_learned_potential": {"cubic_cell_side_angstrom": 14.22, "positions_angstrom": {"Ge": [[11.552, 7.97, 2.028], [12.547, 5.098, 11.021], [7.854, 9.02, 9.216], [9.715, 12.946, 2.189], [10.649, 7.889, 12.16], [1.073, 5.204, 7.663], [4.601, 4.939, 3.389], [13.79, 3.901, 6.089], [7.868, 1.676, 0.913], [11.974, 12.494, 13.933], [13.163, 9.749, 1.848], [6.311, 7.568, 7.698], [2.333, 1.323, 5.122], [4.647, 4.648, 10.178], [7.014, 10.574, 10.948], [2.712, 3.659, 8.827], [9.295, 1.122, 6.107], [13.27, 5.552, 4.308], [12.094, 11.967, 2.112]], "Si": [[7.35, 9.108, 12.819], [14.057, 9.812, 5.725], [0.502, 9.212, 3.585], [3.99, 1.877, 1.826], [9.214, 6.019, 12.318], [8.854, 13.426, 12.49], [11.704, 5.938, 0.735], [9.569, 12.4, 9.025], [7.753, 12.853, 10.481], [11.483, 7.132, 4.266], [9.795, 5.703, 7.079], [2.328, 10.447, 2.892], [4.548, 10.49, 3.559], [4.469, 3.237, 14.118], [2.272, 0.67, 11.219], [12.543, 6.643, 12.881], [1.702, 2.899, 10.848], [1.712, 12.683, 3.246], [1.034, 13.731, 12.896], [10.237, 11.551, 12.62], [11.109, 7.345, 8.261], [5.063, 0.358, 7.706], [9.535, 9.506, 13.483], [13.839, 11.848, 12.635], [4.65, 12.696, 12.903], [2.316, 10.489, 0.55], [3.237, 13.827, 1.879], [6.16, 12.018, 0.363], [0.188, 9.964, 14.001], [2.925, 1.547, 7.605], [4.985, 13.149, 5.814], [5.1, 12.47, 2.392], [10.202, 8.781, 9.953], [7.998, 13.461, 0.445], [6.186, 13.838, 3.888], [6.183, 1.711, 2.831], [10.885, 11.013, 10.408], [5.93, 9.671, 0.307], [5.588, 13.516, 9.75], [11.717, 0.624, 14.06], [2.636, 7.035, 7.127], [4.633, 0.396, 11.581], [2.7, 12.718, 14.136], [13.661, 13.21, 3.567]], "Te": [[10.326, 1.242, 12.059], [7.485, 5.195, 8.04], [10.065, 4.684, 10.344], [8.583, 10.793, 7.384], [6.169, 2.196, 12.526], [0.593, 7.686, 12.946], [1.635, 9.38, 7.42], [10.883, 0.023, 7.986], [8.488, 12.926, 4.555], [9.439, 4.907, 0.335], [13.178, 12.169, 5.871], [3.784, 8.928, 13.448], [11.663, 8.89, 6.139], [4.415, 11.281, 10.705], [14.161, 1.28, 0.183], [13.386, 11.312, 10.212], [2.418, 3.58, 2.844], [1.255, 6.835, 3.776], [9.175, 6.304, 4.688], [4.114, 7.234, 9.324], [7.297, 1.466, 8.007], [5.445, 10.638, 5.922], [12.857, 4.189, 2.117], [5.946, 8.639, 2.613], [13.813, 1.359, 4.592], [4.572, 6.839, 5.422], [11.313, 3.663, 7.171], [6.274, 3.394, 4.679], [6.87, 6.802, 11.862], [9.31, 9.171, 1.749], [2.417, 12.865, 5.708], [13.502, 6.793, 9.177], [1.61, 14.01, 8.954], [5.587, 5.246, 0.881], [13.429, 2.719, 10.657], [2.801, 4.508, 12.514], [10.589, 1.238, 2.09]]}}, "structure_relaxed_by_dft": {"cubic_cell_side_angstrom": 14.23, "positions_angstrom": {"Ge": [[11.625, 7.941, 1.972], [12.661, 5.072, 11.013], [7.762, 8.893, 9.204], [9.671, 12.962, 2.145], [10.681, 7.849, 12.109], [1.138, 5.268, 7.646], [4.756, 5.203, 3.371], [13.948, 3.98, 5.989], [7.859, 1.693, 0.842], [11.943, 12.518, 13.884], [13.152, 9.791, 1.806], [6.16, 6.894, 8.479], [2.439, 1.426, 5.116], [4.678, 5.329, 10.053], [6.937, 10.471, 10.949], [2.893, 3.842, 8.842], [9.33, 1.02, 6.039], [13.503, 5.632, 4.21], [12.057, 12.005, 2.069]], "Si": [[7.353, 9.074, 12.86], [14.004, 9.87, 5.65], [0.51, 9.244, 3.539], [4.04, 1.866, 1.837], [9.289, 5.947, 12.289], [8.82, 13.326, 12.42], [11.812, 5.909, 0.683], [9.492, 12.298, 8.97], [7.674, 12.748, 10.431], [11.626, 7.097, 4.202], [9.966, 5.553, 6.885], [2.285, 10.545, 2.873], [4.49, 10.531, 3.554], [4.372, 3.184, 14.123], [2.324, 0.745, 11.211], [12.61, 6.645, 12.858], [1.886, 3.029, 10.923], [1.638, 12.763, 3.242], [1.013, 13.817, 12.854], [10.249, 11.476, 12.558], [11.13, 7.173, 8.247], [5.055, 0.374, 7.695], [9.561, 9.456, 13.485], [13.818, 11.928, 12.561], [4.621, 12.721, 12.919], [2.283, 10.567, 0.529], [3.205, 13.876, 1.89], [6.121, 12.027, 0.384], [0.153, 10.048, 13.963], [2.995, 1.689, 7.621], [4.924, 13.198, 5.798], [5.075, 12.513, 2.41], [10.153, 8.671, 9.885], [7.968, 13.45, 0.378], [6.198, 13.885, 3.902], [6.246, 1.714, 2.793], [10.85, 10.92, 10.333], [5.93, 9.683, 0.351], [5.519, 13.473, 9.731], [11.639, 0.636, 14.017], [2.552, 7.271, 7.5], [4.647, 0.384, 11.571], [2.662, 12.796, 14.139], [13.597, 13.335, 3.495]], "Te": [[10.258, 1.181, 11.972], [7.755, 4.868, 7.823], [10.16, 4.699, 10.209], [8.473, 10.657, 7.327], [6.042, 2.307, 12.409], [0.614, 7.726, 13.083], [1.448, 9.579, 7.48], [10.855, 14.174, 8.02], [8.461, 12.832, 4.537], [9.59, 4.761, 0.28], [13.139, 12.244, 5.802], [3.775, 8.948, 13.512], [11.648, 8.828, 6.1], [4.354, 11.251, 10.751], [14.073, 1.277, 0.172], [13.335, 11.405, 10.141], [2.592, 3.635, 2.884], [1.486, 6.963, 3.707], [9.382, 6.02, 4.467], [3.027, 7.395, 10.007], [7.431, 1.187, 8.01], [5.261, 10.661, 5.952], [13.049, 4.217, 2.049], [5.951, 8.671, 2.669], [13.887, 1.496, 4.742], [4.721, 7.09, 6.21], [11.502, 3.564, 7.071], [6.387, 3.4, 4.627], [6.925, 6.747, 11.945], [9.322, 9.072, 1.728], [2.344, 12.954, 5.711], [13.571, 6.803, 9.182], [1.608, 14.158, 8.932], [5.797, 4.978, 0.858], [13.616, 2.732, 10.577], [2.364, 4.346, 13.04], [10.524, 1.277, 2.067]]}}, "run_times": ["melt and quench on a learned NEP in LAMMPS, and an anneal on PET-MAD-S 1.6, 6 runs (100 atoms): 935 to 1,302 s each on 4 vCPUs (AMD EPYC, Intel Xeon).", "r²SCAN+rVV10 relaxation in VASP, 6 runs (100 atoms): 281 to 980 s each on 16 vCPUs (AMD EPYC, Intel Xeon).", "r²SCAN response to a field in VASP, 4 runs (100 atoms): 1,963 to 2,495 s each on 16 vCPUs (AMD EPYC).", "r²SCAN+rVV10 force constants in VASP, 4 runs (100 atoms): 357 to 647 s each on 16 vCPUs (AMD EPYC, Intel Xeon).", "r²SCAN+rVV10 elastic constants in VASP, 6 runs (100 atoms): 648 to 1,230 s each on 16 vCPUs (AMD EPYC, Intel Xeon).", "HSE06 levels in VASP, 4 runs (100 atoms): 138 to 201 s each on 16 vCPUs (AMD EPYC, Intel Xeon).", "r²SCAN optical spectrum in VASP, 4 runs (100 atoms): 368 to 525 s each on 16 vCPUs (AMD EPYC, Intel Xeon)."]}